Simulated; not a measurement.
{"formula": "TaFe2Ru", "space_group": "P4mm", "property": "Bader charges", "method": {"name": "r²SCAN, with Bader's analysis of the density", "program": "our DFT code", "known_error": "In our tests on over 100 crystals, our DFT code's and VASP's mean charges of an element differed by 0.01 e in the median, and by about 0.3 e at most, in perchlorates, where our DFT code's match a calculation with all the electrons."}, "notes": ["Sites are numbered by element in the order of the structure's list, and are given only where an element's atoms differ by 0.05 e or more.", "A Bader charge is not an oxidation state: in a salt it's usually smaller, and in an alloy it also counts how the atoms share the space.", "Our own script averages the atoms' charges, and gives any maximum of the density on a bond between two like atoms of a non-metal or metalloid to those atoms.", "Electrons between the atoms, as in an electride, count as an atom's unless the density has a maximum there.", "The values leave out spin–orbit coupling.", "The remaining notes are on the crystal's structure and ground state.", "r²SCAN puts the magnetic metals Cr, Fe and Co too low in energy beside many of their compounds, so one that has been made can seem unstable, most of all where that element is among its competing phases.", "r²SCAN can give a metal moments that are too large, or that the real one lacks, and can choose the wrong order."], "values": {"mean_charges_e": {"Ta": 1.11, "Fe": -0.07, "Ru": -0.98}, "charges_of_unlike_sites_e": {"Fe1": 0.27, "Fe2": -0.4}, "mean_basin_volumes_Å3": {"Ta": 13.3, "Fe": 12.3, "Ru": 17.3}}, "structure": {"cell": {"a": 3.064, "c": 5.886}, "sites": [["Ta", "1a", 0, 0, 0], ["Fe", "1a", 0, 0, 0.4804], ["Fe", "1b", 0.5, 0.5, 0.257], ["Ru", "1b", 0.5, 0.5, 0.7399]], "relaxed_in": "r²SCAN", "starting_structure": "a calculated one from the Alexandria database"}, "ground_state": {"method": "r²SCAN", "program": "our DFT code", "energy_above_hull_meV_per_atom": 52, "magnetic_order": "ferromagnetic"}, "run_times": {"this_property": ["Our DFT code, r²SCAN single point with Bader charges (4 atoms, 3,600 k-points, spin-polarised): 4.6 min on 4 vCPUs (Intel Xeon)."]}}